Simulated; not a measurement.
{"formula": "BaTe3", "space_group": "P-42_1m", "property": "point defect", "of": {"defect": "Br on Te's site", "site": ["Te", "4e", 0.2001, 0.7001, 0.4961]}, "method": {"name": "r²SCAN+rVV10 supercell at one k-point, searched from several starting structures in PBEsol, corrected for its size, and set against HSE06's band edges", "program": "VASP 6.6.1, with our DFT code for the band edges and the permittivity, and pydefect 0.10.1 for the correction", "known_error": "Twenty donors' levels were 0.15 eV from measured ones on average, but the seven deeper than 0.1 eV were 0.4 off and the worst 1.4; formation energies were 0.5 eV off for Schottky and Frenkel pairs, nearly all in halides, and a like calculation of neutral oxygen vacancies was 0.8 eV off."}, "notes": ["Charges from +1 to −1 were calculated, in a supercell of 48 atoms whose images lie 11.3 Å apart. There, at one mean-value k-point, away from Γ, VASP relaxed twelve defect structures with PBEsol, and then, with r²SCAN+rVV10, the best at each charge that the defect held. A relaxation stops, often at its first step in the second functional, once it is predicted to gain under 4 meV more in the first or 8 meV in the second, and that gain is counted. One that runs out of steps may have up to 50 meV left. The size correction (after Kumagai and Oba) uses a static permittivity of 20 to 25 by axis. Of two sites it is on the one that is lowest at a charge of +1, by 1.51 eV in PBEsol. Its other charges were started only there, and on another site its levels may differ.", "Br₂ is taken as no richer than at 1000 K and 1 bar, and all else is at 0 K.", "The remaining notes are on the crystal's structure and ground state.", "Without spin–orbit coupling, a narrow gap in r²SCAN+rVV10 of a compound of Sb, Te, Hg or Tl can be too wide as well as too narrow."], "caution": "Some of these results are doubtful; see the notes after them.", "structure": {"cell": {"a": 7.967, "c": 4.415}, "sites": [["Ba", "2a", 0, 0, 0], ["Te", "2c", 0, 0.5, 0.1175], ["Te", "4e", 0.2001, 0.7001, 0.4961]], "relaxed_in": "r²SCAN+rVV10", "starting_structure": "a calculated one from the Materials Project"}, "values": {"host_band_gap_eV": 1.5, "stable_charges": [1, 0, -1], "transition_levels": [{"charges": "+1/0", "above_valence_band_eV": 0.89, "below_conduction_band_eV": 0.61}, {"charges": "0/-1", "above_valence_band_eV": 1.03, "below_conduction_band_eV": 0.47}], "formation_energy_with_fermi_level_at_valence_band_top_eV": {"+1": 0.12, "0": 1.0, "-1": 2.03}, "formation_energy_with_fermi_level_in_mid_gap_eV": 0.86, "growth_for_these_energies": {"favours_the_defect": "most", "chemical_potentials_from_elements_at_0_K_eV": {"Br": -1.67, "Te": 0.0}, "in_equilibrium_with": ["elemental Te", "solid BaBr₂ from the Materials Project"]}, "unpaired_electrons": {"+1": 0, "0": 1, "-1": 0}, "capture_of_a_carrier": {"charge_before": 0, "captures": "hole", "zero_phonon_line_eV": 0.88, "relaxation_energy_eV": 0.42, "mean_phonon_energy_meV": 8, "huang_rhys_factor": 53.8, "classical_barrier_to_nonradiative_capture_eV": 0.13, "emission_peak_if_radiative_eV": 0.46, "emission_width_at_300_K_eV": 0.35}}, "ground_state": {"method": "r²SCAN+rVV10", "program": "our DFT code", "energy_above_hull_meV_per_atom": 0, "magnetic_order": "none"}, "notes_on_the_results": {"notes": ["Aligned by the mean electrostatic potential, HSE06's valence-band top lies 0.26 eV below r²SCAN+rVV10's, and its conduction-band bottom 0.19 eV above r²SCAN+rVV10's, whose gap is 1.05 eV with the supercell's settings. These values leave out spin–orbit coupling, which narrows the ground state's gap by 0.10 eV. Unless it is said below, a deep level stays put while those edges move, so its depth changes by that edge's shift.", "At a charge of +1, it has 2 Te at 3.14 to 3.63 Å and 4 Ba at 3.54 to 3.60 Å, where Te had 2 Te at 2.81 to 3.55 Å and 4 Ba at 3.62 Å. At a charge of 0, with one unpaired electron and 68% of the atoms' spin on two Te, it has 6 Te at 3.37 to 4.10 Å and 4 Ba at 3.41 to 3.58 Å, where Te had 6 Te at 2.81 to 4.06 Å and 2 Ba at 3.61 Å. At a charge of −1, it has 4 Ba at 3.28 to 3.78 Å and 5 Te at 3.48 to 3.90 Å, where Te had 3 Te at 2.81 to 4.06 Å and 2 Ba at 3.61 Å, and lies 0.5 Å off the site.", "At a charge of 0 the defect can capture a hole from the valence-band top, which frees 0.88 eV. The atoms then move, by 7.0 amu^½ Å in mass-weighted distance, and give 0.42 eV to phonons, so the emission peaks at 0.46 eV. Of that relaxation, 0.06 eV is the correction for the cell's size, mostly for the ions' polarisation beyond it. The motion and its forces are only those within the cell. By the forces that set off that motion, the phonons' mean energy is 8 meV, and so the Huang–Rhys factor is 54. That makes the band 0.14 eV wide at half its height in the cold, and 0.35 eV at 300 K. The two states' parabolas cross 0.13 eV up, which is the classical barrier to capture without light. Any error in HSE06's gap passes into these energies. Stiff modes rule the phonons' mean energy, so the Huang–Rhys factor is a lower bound. In our tests in GaN, this method's emission peaks were 0.15 to 0.9 eV too low.", "The charge 0 is stable by only 0.07 eV, which is within this method's error, so it may not be stable at all. Only the nearest neighbours are listed, so longer bonds may be left out."]}, "run_times": {"this_property": ["Our DFT code, r²SCAN single point, 2 runs (8 atoms): 7 s (45 k-points) and 15 s (160 k-points) on 4 vCPUs (AMD EPYC).", "Our DFT code, r²SCAN single point with band energies, 5 runs (8 atoms): from 9 s (45 k-points, bands at 13 k-points) to 17 s (45 k-points, bands at 41 k-points) on 4 vCPUs, summing to 69 s.", "Our DFT code, HSE06 single point with band energies (8 atoms, 54 k-points, bands at 6 k-points): 2.2 min on 16 vCPUs (AMD EPYC).", "Our DFT code, r²SCAN DFPT Γ-point phonons, permittivity and Born charges with their ground state (8 atoms, 80 k-points, further k-points of its own for the field's response): 3.0 min on 4 vCPUs (Intel Xeon 6975P-C).", "pydefect, finite-size charge corrections, 23 runs: 2 to 4 s each on 4 vCPUs (AMD EPYC), summing to 73 s.", "Its runs, timed or not, include those on the perfect crystal, and any on an element, but not those behind its hull of competing phases."]}}